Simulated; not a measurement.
{"formula": "Hf2IrPd", "space_group": "Cmcm", "property": "relaxed structure and formation energy", "method": {"name": "r²SCAN", "program": "dft", "known_error": "On alloys and other crystals with few anions or none in our tests, it missed measured formation enthalpies by 0.05 eV per atom and volumes by 1.5% on average. Its competing phases and elements may have used any of our builds. Put on one zero, their energies agreed within 0.13 meV per atom in nine of ten, but about one magnetic run in fifty ended in another state."}, "notes": ["A learned potential took the relaxation's first steps, and DFT finished it. No distortion of lower symmetry was looked for, except any that an order of spins or orbitals brings, so the crystal may be unstable against one.", "The values with spin–orbit coupling rest on a further run, with no atom moved. All the others leave it out.", "The hull is built from a list of measured and predicted phases of these elements, in the same method. Most of those were relaxed by a learned potential and then loosely by DFT, which in a few left the potential's cell as it was.", "In our tests the cohesive energies of 22 transition metals missed by 0.4 eV per atom on average, and a compound carries its elements' errors in proportion.", "The states at the Fermi level are averaged over about 0.1 eV.", "A label such as Hf1 counts that element's sites, in the structure's order.", "The formation energy is relative to hcp Hf, fcc Ir and fcc Pd (ferromagnetic in r²SCAN, unlike the real metal; the moments lower that metal by about 10 meV per Pd atom)."], "values": {"formation_energy_eV_per_atom": -0.878, "energy_above_hull_meV_per_atom": 10, "cohesive_energy_eV_per_atom": 6.86, "band_gap_eV": 0.0, "states_at_fermi_level_per_eV_per_atom": 0.56, "unenhanced_sommerfeld_coefficient_mJ_per_K2_per_mol_of_atoms": 1.31, "density_g_per_cm3": 14.89, "volume_Å3_per_atom": 18.28, "magnetic_order": "none", "formation_energy_with_spin_orbit_eV_per_atom": -0.877, "band_gap_with_spin_orbit_eV": 0.0, "states_at_fermi_level_with_spin_orbit_per_eV_per_atom": 0.54, "dimensions_of_bonding": 3, "is_polar": false, "nearest_neighbours_Å": {"Hf–Ir": 2.65, "Hf–Pd": 2.78}, "neighbours": {"Hf1": "2 Ir at 2.65 Å, 6 Pd (4 at 2.78 and 2 at 2.91 Å) and 6 Hf (2 at 3.30, 2 at 3.35 and 2 at 3.48 Å)", "Hf2": "5 Ir (1 at 2.65 and 4 at 2.83 Å), 2 Pd at 3.23 Å and 8 Hf (2 at 3.35 and 6 at 3.48 Å)", "Ir": "7 Hf (3 at 2.65 and 4 at 2.83 Å) and 2 Pd at 3.06 Å", "Pd": "8 Hf (4 at 2.78, 2 at 2.91 and 2 at 3.23 Å), 2 Ir at 3.06 Å and 2 Pd at 3.07 Å"}, "shortest_distances_of_other_pairs_Å": {"Ir–Ir": 3.48}, "lowest_mixture_of_other_formulas": [{"formula": "Hf3Pd5", "space_group": "P4/mmm", "share_of_atoms": 0.4, "formation_energy_eV_per_atom": -0.797, "structure_is_by_analogy": true}, {"formula": "HfIr", "space_group": "Cmcm", "share_of_atoms": 0.3, "formation_energy_eV_per_atom": -1.053, "structure_is_by_analogy": true}, {"formula": "Hf2Ir", "space_group": "Pnma", "share_of_atoms": 0.3, "formation_energy_eV_per_atom": -0.812, "structure_is_from": "OQMD"}], "energy_above_that_mixture_meV_per_atom": 1}, "structure": {"cell": {"a": 3.482, "b": 19.39, "c": 4.333}, "sites": [["Hf", "4c", 0, 0.0641, 0.25], ["Hf", "4c", 0, 0.8039, 0.25], ["Ir", "4c", 0, 0.6674, 0.25], ["Pd", "4c", 0, 0.4441, 0.25]], "relaxed_in": "r²SCAN", "before_relaxation": {"source": "a calculated one from the Open Quantum Materials Database", "space_group": "Cmcm", "cell": {"a": 3.446, "b": 19.501, "c": 4.381}, "sites": [["Hf", "4c", 0, 0.0638, 0.25], ["Hf", "4c", 0, 0.804, 0.25], ["Ir", "4c", 0, 0.6681, 0.25], ["Pd", "4c", 0, 0.4416, 0.25]]}}, "notes_on_the_results": {"notes": ["The crystal lies 10 meV per atom above another structure of this formula, one built by analogy with a form of Hf₂CoPd, in space group C2/m. That structure has a formation energy of −0.888 eV per atom and 18.3 Å³ per atom, and is listed with 8 atoms in its primitive cell. On its own mesh of k-points, that structure's gap is zero in r²SCAN.", "The relaxed crystal is itself among the listed phases, one from OQMD.", "No lower state came from starting with parallel or opposed spins."]}, "run_times": {"relaxation_and_ground_state": ["The learned potential PET-MAD, first guess at the structure, which DFT may not use (8 atoms): 11 s on 4 vCPUs (AMD EPYC).", "r²SCAN single point, 8 runs (8 atoms): from 26 s (280 k-points, light settings) to 91 s (280 k-points, spin-polarised, light settings) on 4 vCPUs (Intel Xeon), summing to 6.8 min.", "r²SCAN single point, 4 runs (16 atoms, spin-polarised, light settings): from 16 s (140 k-points) to 30 s (120 k-points) on 16 vCPUs (AMD EPYC), summing to 87 s.", "r²SCAN relaxation, 2 runs (8 atoms): 9 s (640 k-points, 4 steps) and 15 s (336 k-points, 6 steps) on 16 vCPUs (AMD EPYC).", "r²SCAN single point with band energies (8 atoms, 384 k-points, bands at 281 k-points): 12 s on 16 vCPUs (AMD EPYC).", "r²SCAN single point with density of states (8 atoms, 189 k-points, 1,512-point k-mesh for the density of states): 11 s on 16 vCPUs (AMD EPYC).", "r²SCAN+SOC single point with density of states (8 atoms, 189 k-points, 1,512-point k-mesh for the density of states): 43 s on 16 vCPUs (AMD EPYC).", "Together these used 75 vCPU-minutes."]}}